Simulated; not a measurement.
{"formula": "UNi4Sn", "space_group": "F-43m", "property": "altermagnetism and spin splitting", "method": {"name": "r²SCAN", "program": "dft", "known_error": "Its classing of a given order agreed with a second analysis for all 137 antiferromagnets in our tests, so it is as sure as the calculated order and structure."}, "notes": ["The values leave out spin–orbit coupling.", "The remaining notes are on the crystal's structure and ground state.", "A partly filled 5f shell has several states in r²SCAN, and a calculation can end in one that is up to 0.1 eV per atom above the lowest, with another gap and another ranking of the magnetic orders. In our tests, r²SCAN's volumes for metals with moments on uranium ran from 4% too small to 7% too large.", "The moments on uranium are the spins alone, without the orbital moment, which opposes the spin and is usually as large or larger. The real moments on uranium, and their order, may be quite different, and in many such metals they vanish.", "DFT can miss strong correlation in the 5f bands of uranium, so the real states at the Fermi level may be quite different.", "r²SCAN can give a metal moments that are too large, or that the real one lacks, and can choose the wrong order."], "caution": "The crystal's structure or ground state is in some doubt; see the notes after the results.", "values": {"is_altermagnet": false, "largest_spin_moment_within_a_sphere_μB": 1.72}, "structure": {"cell": {"a": 7.012}, "sites": [["U", "4a", 0, 0, 0], ["Ni", "16e", 0.6241, 0.6241, 0.6241], ["Sn", "4c", 0.25, 0.25, 0.25]], "relaxed_in": "r²SCAN", "starting_structure": "a calculated one from the Materials Project"}, "ground_state": {"method": "r²SCAN", "program": "dft", "energy_above_hull_meV_per_atom": 31, "magnetic_order": "antiferromagnetic", "kind_of_order_is_decided_in_this_method": false}, "notes_on_the_results": {"notes": ["In the calculated order, spins are opposed in 2/3 of the U–U pairs at 4.96 Å and in none at 7.01 Å. The real crystal's pattern can be another.", "It isn't an altermagnet, since a translation takes one spin's atoms to the other's, which makes the two spins' bands the same at every k-point. None of the orders that were searched is one.", "The remaining notes are on the crystal's structure and ground state.", "The magnetic order is undecided, since the lowest states are too close to rank with confidence.", "In its magnetic order, a distortion strains the crystal by up to 0.4%, which is averaged out in the structure that is given."]}}